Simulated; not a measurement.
{"step": "(CH3)3CNH2* → (CH3)3CNH* + H*", "covered_by": "acac*, 4 in the cell, or 2.3 a nm²", "abbreviations": {"acac": "acetylacetonate, C5H7O2"}, "face": "Mo(110)", "about": "Part of a network of reactions for the thermal atomic layer deposition of Mo on itself. The slab was cut from the crystal at rev-vdW-DF2's lattice (a = 3.149 Å), and is 6.7 Å thick, with its lowest 50% of atoms held. In rev-vdW-DF2's tests of this slab with Cl, CO and an adatom, a finer k-mesh than the energies' moved an energy of adsorption by up to 0.03 eV (1.5%), a wider cell (where the site was the same) by 0.02 eV (0.8%), and more held layers by 0.02 eV (0.9%), where the percentages are of those energies' mean size. ", "method": "Plane-wave PAW DFT in our DFT code. rev-vdW-DF2 made the structures and vibrations, from starts that learned potentials proposed, and r²SCAN+rVV10, optB88-vdW and RPBE are single points on those structures. optB88-vdW is close kin to rev-vdW-DF2, so their agreement shows little. RPBE has no dispersion, so it binds large fragments too weakly, to the slab and to each other. A star marks what is adsorbed. Energies are electronic, with no zero-point energy unless they say so. PET-MAD ran with D3 dispersion. The slab is Mo100, with its lowest 50 atoms held, in a cell of 1.75 nm² by 25 Å, with a dipole correction. Its k-mesh is 2×2 shifted for structures and 3×3 for energies, which are extrapolated from a Gaussian smearing of 0.2 eV. Each energy had a search for lower electronic states. rev-vdW-DF2's also tested for a magnet, and the other methods have spin only where it found one. In a bond or a structure the slab's atoms are marked (s) and the layer's (l), and z is from the slab's highest atom under the layer alone. Atoms count as bonded within 1.22 times the sum of their covalent radii plus 0.1 Å, and hollows of different stacking aren't told apart. Wavenumbers are with the slab held still, so by the reduced mass the stretch of a bond to one of its atoms is too low, by up to about half where that atom is much the lighter. The layer is held still too, so the stretch of a heavy atom's bond to one of its light atoms can be several times too low. The layer's copies are spectators, and whatever the equation names is added to them. Every structure has that same count, which stay whole on the slab but are arranged anew, and its energy is taken against the layer alone, as its own search arranged it, which needn't be the lowest way. What is added can squeeze the spectators into the rest of a small cell, which can cost more than on a wide face at this coverage. Only a metal atom that is added, bare or in a complex, may bond to spectators, and not if one of its ligands is their like. Any other bond to one counts as another species, and so as another step. Whether such a layer would form, or last at a process's temperature, isn't tested here. Each reactant and product is at its lowest found, in a cell of its own with the whole layer.", "the_layer_alone_in_rev-vdW-DF2": {"copies_by_their_bonds": {"C to 1 Mo (×2); C to 2 Mo; O to 2 Mo (×2)": 3, "C to 2 Mo (×3); O to 2 Mo; O to 3 Mo": 1}}, "search": "The learned potential PET-MAD began 18 scans and 40 guesses with the bonds half made, tried tops in 112 further arrangements of the spectators, and refined the lowest. DFT tried 3 of its lowest paths, and a lower one may exist. Moves between sites, of the spectators too, are taken to be faster than the step.", "known_errors": ["Against 15 barriers of small molecules on Ru, Rh, Ir and NiAl, derived from measurements (three are those of functionals that match molecular beams, one of them RPBE), the mean absolute error was 0.41 eV (46% of the mean size) in rev-vdW-DF2, 0.50 (55%) in r²SCAN+rVV10, 0.35 (39%) in optB88-vdW and 0.16 (18%) in RPBE. On average rev-vdW-DF2 put the 7 from the gas 0.56 eV (77%) too low, the 5 splittings on the surface 0.29 eV (31%) too low and the 3 recombinations 0.28 eV (22%) too high. In rev-vdW-DF2, 29 differences between them of over 0.2 eV (0.87 on average) were 58% off, and 86% had the right sign. So rev-vdW-DF2 missed our pass mark (0.2 eV and 25%, with differences under 50% off and 85% right in sign). RPBE met it. Trends between faces are barely tested. No measured case had a halogen, a precursor or a large ligand, or was on Mo or a silicide.", "That check is of clean faces. Among spectators only two values were checked, water's binding among O on Ru and CO's barrier to burning among O on Rh (with 0.44 of a layer, against the measured 0.5), and the mean absolute error was 0.18 eV (20% of the mean size) in rev-vdW-DF2, 0.33 (37%) in r²SCAN+rVV10, 0.18 (21%) in optB88-vdW and 0.27 (30%) in RPBE. These are too few for a pass.", "A lower arrangement may exist. A fragment that is no step's reactant has seldom had such a start.", "Of 161 random states and tops on covered faces, a search twice as long from another seed found one lower by over 0.1 eV for 29 (18%), by 1.12 eV at most, and only a higher one for 25. It found one for 1 of the 2 that had none.", "In 14 random cases with no spin in the narrower cells, VASP's r²SCAN+rVV10 gave the saddles' heights over their two ends within 0.008 eV of this program's on average (1.0% of their mean size), and 0.04 eV at worst."], "outcome": "The top is a saddle that was converged on DFT's forces, with a negative curvature along its mode. DFT relaxations from its two sides gave the structures before and after it. Those could stop at 0.05 eV/Å, so either may be a shelf and no true minimum.", "top_above_the_reactants_eV": {"covered": {"rev-vdW-DF2": 1.06, "r²SCAN+rVV10": 1.07, "optB88-vdW": 1.19, "RPBE": 1.41, "range": "0.35 eV, 30% of their mean size (0.13 eV without RPBE)"}, "clean": {"rev-vdW-DF2": 0.67, "r²SCAN+rVV10": 0.68, "optB88-vdW": 0.75, "RPBE": 0.92}}, "top_above_the_free_molecule_eV": {"covered": {"rev-vdW-DF2": 0.15, "r²SCAN+rVV10": 0.0, "optB88-vdW": 0.19, "RPBE": 2.1, "range": "2.10 eV, 344% of their mean size (0.19 eV without RPBE)", "signs": "too near zero to tell"}, "clean": {"rev-vdW-DF2": -0.67, "r²SCAN+rVV10": -0.81, "optB88-vdW": -0.65, "RPBE": 0.56}}, "rise_of_the_top_from_the_clean_face_eV": {"rev-vdW-DF2": 0.82, "r²SCAN+rVV10": 0.81, "optB88-vdW": 0.84, "RPBE": 1.54, "range": "0.73 eV, 73% of their mean size (0.03 eV without RPBE)", "signs": "agree"}, "rates": {"about": "By transition-state theory, at kT/h over the highest in free energy of the top and the two sides, with no tunnelling, diffusion or count of equivalent paths. Where two fragments meet, a constant is per site, and is to be multiplied by both coverages. The adsorbate's atoms vibrate harmonically on a rigid slab, with imaginary modes and those under 50 cm⁻¹ raised to that, which understates the entropy of what is loosely bound. They leave out the layer's own vibrations and the entropy of its arrangements. The products apart have no energy here, so no rise to them is counted.", "°C": [200, 300, 400], "forward": {"rev-vdW-DF2_zero_point_change_to_the_top_eV": -0.2, "rev-vdW-DF2_prefactor_over_the_top_at_300_°C_per_s": "5.4e+12", "log10_rate_constant_per_s": {"rev-vdW-DF2": [3.4, 5.1, 6.3], "r²SCAN+rVV10": [3.4, 5.1, 6.3], "optB88-vdW": [2.1, 4.0, 5.4], "RPBE": [-0.3, 2.1, 3.7], "range": [3.7, 3.0, 2.6], "range_without_RPBE": [1.3, 1.1, 0.9]}}, "from_the_gas": {"about": "Of an ideal gas that is trapped at every collision, and then either leaves or takes this step, on 15 sites a nm². It assumes a free way to where the path begins, which may be a ready hole in the layer, so the real chance may be orders of magnitude lower.", "collisions_per_site_and_s_at_10_Pa": [9400.0, 8600.0, 7900.0], "log10_chance_per_collision_if_the_way_in_is_free": {"rev-vdW-DF2": [-5.6, -5.5, -5.3], "r²SCAN+rVV10": [-4.0, -4.1, -4.2], "optB88-vdW": [-6.0, -5.7, -5.5], "RPBE": [-26.4, -22.6, -19.9], "range": [22.4, 18.5, 15.7], "range_without_RPBE": [2.0, 1.6, 1.3]}}}, "in_rev-vdW-DF2": {"apart": {"(CH3)3CNH2*": "N to 1 Mo", "H*": "H to 3 Mo"}, "along_the_path": {"before": {"eV_against_the_top_on_the_structures_mesh": -0.57, "parting_N14–H16_Å": 1.03, "bonded": "N to 1 Mo"}, "top": {"eV_against_the_top_on_the_structures_mesh": 0.0, "parting_N14–H16_Å": 1.41, "bonded": "N to 2 Mo; H to 1 Mo"}, "after": {"eV_against_the_top_on_the_structures_mesh": -1.4, "parting_N14–H16_Å": 2.72, "bonded": "N to 2 Mo; H to 3 Mo"}}, "at_the_top": {"bonds_to_the_slab_Å": {"N14–Mo(s)": [2.28, 2.35], "H16–Mo(s)": [1.83]}, "own_bonds_Å": {"C1–C5": 1.53, "C5–C6": 1.54, "C5–C10": 1.52, "C5–N14": 1.51}, "bader_charge_e": -0.32, "bader_charges_e": {"C1": 0.01, "C5": 0.32, "C6": 0.01, "C10": -0.02, "N14": -1.03}, "work_function_eV": {"the_layer_alone": 3.74, "with_it": 3.48}, "wavenumbers_cm-1": "1313i 75 78 100 159 168 221 254 300 328 358 384 443 462 530 583 743 842 899 914 938 983 1005 1023 1159 1187 1209 1302 1346 1364 1377 1394 1427 1430 1439 1453 1461 1642 2736 2926 2929 2934 2985 2992 2996 3007 3011 3218", "to_the_nearest_spectators_Å": ["H15–O(l) 2.05", "H3–H(l) 2.14", "H13–H(l) 2.18"], "structure_Å": "C1 0.00 0.00 3.70; H2 -0.06 -0.48 4.69; H3 0.66 -0.60 3.06; H4 0.45 1.00 3.83; C5 -1.39 0.11 3.08; C6 -2.32 0.93 3.99; H7 -3.31 1.07 3.52; H8 -1.90 1.93 4.18; H9 -2.46 0.43 4.96; C10 -1.99 -1.26 2.84; H11 -3.00 -1.19 2.41; H12 -2.04 -1.84 3.78; H13 -1.33 -1.85 2.15; N14 -1.23 0.87 1.78; H15 -0.87 1.79 2.07; H16 -2.48 1.47 1.50; Mo(s) -2.59 0.64 -0.12; Mo(s) 0.08 0.49 -0.05; O(l) 0.57 3.18 1.64; H(l) 2.63 0.22 2.90; H(l) 0.28 -3.10 2.93"}}, "notes": ["Some of the clean face's values are from a cell of another width.", "In RPBE the reactant lies above the free molecule at this structure, so barriers and rates from that state mean little there."], "doubts": ["The barrier to getting through the layer from the gas has no estimate here, and may be what limits this step."], "run_times": ["a search for a fragment's layers with the learned potential PET-MAD (212 atoms): 4,289 s on 16 vCPUs (AMD EPYC).", "anneals by molecular dynamics, and relaxations with a learned potential, and not DFT (156 atoms): 136 s on one shared H100.", "relaxations with a learned potential, and not DFT (156 atoms): 3 s on one shared H100.", "rev-vdW-DF2 relaxation of a slab in our DFT code, 4 runs (156 atoms): 498 to 811 s each on 16 vCPUs (AMD EPYC).", "a run of our DFT code that needed more memory, 3 runs (156 to 172 atoms): 304 to 537 s each on 16 vCPUs (AMD EPYC, Intel Xeon).", "rev-vdW-DF2 single point on a slab in our DFT code, with a search for lower electronic states, 3 runs (156 to 172 atoms): 426 to 515 s each on 32 vCPUs (AMD EPYC, Intel Xeon).", "a search for a fragment's poses with the learned potential PET-MAD (116 atoms): 726 s on 16 vCPUs (AMD EPYC).", "a search for a step's saddles with the learned potential PET-MAD, 2 runs (116 to 172 atoms): 1,632 to 3,729 s each on 16 vCPUs (Intel Xeon).", "a search for a fragment's poses among spectators with the learned potential PET-MAD (172 atoms): 857 s on 16 vCPUs (Intel Xeon).", "rev-vdW-DF2 search for a saddle and its ends in our DFT code, with the learned potential PET-MAD choosing the steps (172 atoms): 11,712 s on 16 vCPUs (Intel Xeon).", "r²SCAN+rVV10 single point on a slab in our DFT code, with a search for lower electronic states, 2 runs (156 to 172 atoms): 330 to 420 s each on 16 vCPUs (AMD EPYC).", "optB88-vdW single point on a slab in our DFT code, with a search for lower electronic states, 2 runs (156 to 172 atoms): 119 to 179 s each on 16 vCPUs (AMD EPYC).", "RPBE single point on a slab in our DFT code, with a search for lower electronic states, 2 runs (156 to 172 atoms): 149 to 255 s each on 16 vCPUs (AMD EPYC, Intel Xeon).", "rev-vdW-DF2 single point on a slab in our DFT code, with a search for lower electronic states (156 atoms): 78 s on 16 vCPUs (AMD EPYC).", "rev-vdW-DF2 force constants of an adsorbate by finite differences in our DFT code, 3 runs (172 atoms): 2,417 to 3,615 s each on 16 vCPUs (Intel Xeon)."]}